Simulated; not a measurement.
{"material": "amorphous SiO₂/largely crystalline HfO₂ with an oxide layer of Ta", "family": "dipole layers between amorphous silica and largely crystalline hafnia", "design": {"dopant": "Ta", "codopant": null, "share": 50}, "added_cations_1e14_per_cm2": {"Ta": 7.26}, "method": "Learned potentials made this structure. NEP89 quenched the two films, and PET-MAD relaxed them, and then, with every mass set to 25 u, melted the middle of the stack at 5000 K, held it at 3200 K for 4.5 ps, cooled it to 1400 K in 9 ps and then to 100 K, and relaxed it. r²SCAN at 500 eV (PAW, Γ point, dipole correction) then relaxed it for up to 12 steps, towards 0.12 eV/Å. Atoms tagged 0 stayed where the potentials put them, and those tagged 2 moved as one body. The undoped stacks' and crystalline oxides' values were calculated beforehand in the DFT code, with the same PAW files. A threshold shift is the vacuum step of a blank, which is the same stack with a layer of HfO₂, less this stack's.", "check_against_measurements": "This method missed its check: for six elements, differences between mean shifts were 0.32 V off, where 0.25 was allowed and predicting no change gives 0.44. That supports a large change's direction, and not its size. The other quantities are unchecked.", "limits": "There is no silicon channel, gate metal or fixed charge, and the layer was put at the interface by hand. The potentials have no explicit long-range electrostatics. PET-MAD's energies favour large dipoles more than r²SCAN's do, so it probably exaggerates differences between layers. The slab's free faces can set its gap. The melt's height is fixed by an assumed volume for each oxide, which the added thickness mostly repeats.", "note": "This is one small glass. Its step scatters from glass to glass by 0.6 to 1.2 V, depending on the layer, so only the mean of many is a prediction. A state's shares are as the DFT code divides it among the atoms, and another division would give other shares.", "zero_of_the_shifts": "The blank only adds HfO₂ to HfO₂, which should shift nothing, yet its vacuum step lies 0.26 ± 0.05 V from that of the stack with no layer, for an unknown cause. So the zero of these shifts is unsure by about that much, and those from the blank were mostly more negative than the measured ones. This layer's mean shift is negative from the blank and positive from the stack with no layer, so the calculation doesn't show which way it moves a threshold.", "threshold_shift_of_all_cells_V": {"mean": -0.119, "standard_error": 0.067, "cells": 127, "mean_from_the_stack_with_no_layer": 0.142}, "r2SCAN": {"vacuum_step_hafnia_less_silica_eV": -1.964, "slab_gap_eV": 3.939, "highest_filled_state_shares": {"Si": 0.0, "O": 0.96, "Hf": 0.02, "Ta": 0.02}, "lowest_empty_state_shares": {"Si": 0.0, "O": 0.35, "Hf": 0.17, "Ta": 0.48}, "threshold_shift_V": -0.058, "largest_force_left_eV_per_angstrom": 0.113, "dopants": {"Ta": {"effective_coordination_number": 4.86, "oxygen_bond_angstrom": 1.925, "share_of_its_oxygens_on_Si": 0.24, "share_of_its_oxygens_on_Hf": 0.55}}, "Si_O_Si_bridges": 43, "oxygens_on_one_Si": 10, "O_O_bonds": 0}, "structure_from_the_learned_potentials": {"cell_angstrom": [10.5, 10.5, 30.0], "elements": "Si O Si O Si O Si Si O O O Si O Si O O O Si O O O O Si O Si O O O O Si O O O O O O Si Si Si Si Si O O O O O Si O O O O O O O O O Si O O O Si Si O O O Si O Si O O Si Si O O Hf Hf O O Hf O Hf O O O O Hf Hf O Hf O Hf O O Hf O O O O O Hf O Hf O O O O Hf O O O O Hf O O Hf O O Hf Hf O O Hf O Hf Hf O Hf O O O Hf O O O Hf O O O O O O Hf Hf O O Ta O O O O Ta O O O O O O O Ta Ta O Ta O Ta O Ta O O O O Ta O", "tags": "0101000011111101111111011001100100101110100001111000001000010100110100101212211221211221122211122111212111112212111122111222121212212212221212221111111111111111111111111111", "positions_angstrom": [[3.743, 9.258, 7.356], [5.77, 3.33, 10.768], [0.996, 9.025, 6.515], [3.706, 1.814, 11.041], [5.669, 6.847, 7.522], [3.729, 0.395, 7.57], [1.188, 6.043, 6.196], [9.689, 3.949, 5.964], [7.781, 6.219, 13.667], [1.302, 8.508, 12.554], [9.747, 1.505, 13.187], [8.69, 1.611, 9.346], [1.016, 7.521, 10.185], [1.822, 4.471, 10.925], [6.398, 7.084, 8.948], [8.019, 10.313, 15.416], [7.904, 3.051, 12.186], [10.097, 2.516, 14.391], [0.486, 4.589, 9.955], [7.989, 8.724, 13.365], [8.194, 5.008, 16.122], [1.713, 3.197, 11.955], [3.985, 4.706, 6.317], [7.246, 0.698, 13.007], [2.807, 2.054, 12.383], [5.349, 4.508, 5.391], [6.988, 3.467, 7.225], [8.825, 0.899, 10.8], [3.754, 9.197, 12.308], [10.188, 5.199, 8.63], [9.614, 4.097, 7.591], [2.063, 0.656, 12.76], [8.946, 6.193, 8.914], [3.477, 3.138, 6.555], [0.508, 6.853, 15.27], [4.702, 2.614, 8.637], [7.324, 3.71, 10.826], [7.43, 7.406, 12.579], [4.332, 3.008, 10.14], [4.295, 1.884, 7.252], [8.431, 1.517, 12.267], [2.595, 9.152, 6.207], [4.532, 5.652, 7.567], [8.241, 4.316, 5.259], [0.747, 9.041, 8.126], [3.219, 4.204, 10.108], [0.969, 7.113, 11.778], [8.001, 7.613, 11.051], [10.142, 6.54, 12.467], [8.18, 1.117, 6.22], [0.695, 7.567, 5.848], [9.844, 1.242, 8.23], [0.072, 10.287, 6.027], [0.232, 5.026, 5.378], [1.867, 9.954, 10.462], [2.716, 5.594, 5.792], [6.854, 4.629, 6.073], [5.634, 1.477, 6.44], [7.288, 1.22, 8.631], [8.401, 3.181, 9.711], [9.772, 1.103, 6.578], [7.244, 9.966, 14.042], [5.046, 8.304, 7.02], [3.22, 8.6, 8.75], [7.313, 5.293, 10.746], [7.671, 6.583, 9.848], [6.85, 6.189, 6.583], [1.712, 8.753, 9.386], [0.929, 5.877, 7.806], [10.278, 2.436, 5.78], [2.25, 9.722, 12.028], [7.044, 1.832, 7.135], [4.425, 10.307, 19.038], [2.973, 3.086, 22.728], [3.188, 3.03, 20.614], [1.724, 6.578, 24.315], [5.828, 4.833, 24.739], [9.277, 8.306, 21.082], [3.036, 10.259, 20.532], [0.578, 4.829, 24.741], [1.725, 3.08, 24.315], [9.229, 10.055, 19.255], [8.223, 3.08, 22.729], [4.24, 1.36, 21.132], [9.145, 6.486, 19.093], [9.636, 8.328, 23.211], [6.975, 3.081, 24.315], [3.978, 4.84, 21.181], [0.167, 1.116, 19.411], [0.58, 8.329, 24.735], [4.387, 8.332, 23.21], [5.502, 10.082, 22.925], [3.563, 0.77, 15.622], [5.16, 8.275, 18.317], [5.734, 4.026, 15.015], [0.58, 1.331, 24.738], [8.222, 6.584, 22.728], [9.406, 1.321, 21.102], [2.223, 4.516, 19.298], [5.671, 1.435, 18.617], [3.021, 4.834, 24.687], [7.887, 6.514, 20.656], [0.25, 6.577, 22.925], [1.754, 1.61, 20.579], [9.485, 1.272, 17.506], [1.085, 7.193, 17.925], [7.824, 9.937, 20.673], [1.061, 6.712, 20.343], [0.252, 3.081, 22.925], [2.971, 10.08, 22.727], [9.861, 3.1, 19.265], [9.637, 4.829, 23.212], [3.63, 8.408, 17.17], [1.25, 9.697, 19.734], [9.693, 5.827, 14.258], [4.189, 6.492, 18.963], [8.272, 1.334, 24.686], [1.723, 10.079, 24.312], [10.404, 8.205, 19.171], [5.809, 7.477, 12.4], [5.501, 4.861, 17.39], [9.637, 1.331, 23.211], [5.829, 1.331, 24.74], [6.973, 6.582, 24.314], [8.143, 3.11, 20.511], [3.022, 8.331, 24.685], [3.002, 6.528, 20.606], [3.021, 1.333, 24.68], [3.793, 8.373, 20.972], [8.269, 4.832, 24.683], [4.387, 4.832, 23.212], [9.539, 4.816, 21.058], [8.272, 8.331, 24.687], [8.221, 10.082, 22.73], [0.169, 5.108, 19.268], [5.501, 3.081, 22.926], [2.972, 6.581, 22.728], [5.83, 8.334, 24.738], [6.999, 4.768, 20.571], [0.248, 10.08, 22.925], [6.936, 1.282, 20.289], [4.389, 1.331, 23.209], [6.975, 10.081, 24.316], [5.501, 6.583, 22.924], [10.366, 4.032, 13.978], [8.897, 3.334, 17.17], [10.37, 4.459, 17.339], [3.0, 7.846, 14.572], [5.702, 9.599, 14.432], [3.772, 2.502, 13.605], [4.632, 8.212, 13.725], [0.876, 1.88, 15.147], [9.384, 8.59, 17.32], [5.753, 1.724, 16.65], [4.368, 2.971, 18.966], [3.374, 3.351, 16.489], [6.803, 10.034, 18.125], [5.33, 6.746, 14.809], [6.396, 5.708, 15.928], [4.603, 2.567, 15.364], [6.752, 8.226, 20.242], [3.701, 4.763, 17.843], [6.413, 7.253, 17.161], [1.858, 0.711, 16.229], [1.257, 9.465, 16.175], [8.466, 10.139, 17.222], [1.673, 1.302, 17.966], [2.01, 5.841, 11.793], [7.466, 3.007, 18.412], [8.849, 2.562, 15.445], [1.988, 7.597, 16.236], [2.888, 5.852, 16.63]]}, "structure_after_r2SCAN": {"cell_angstrom": [10.5, 10.5, 30.0], "elements": "Si O Si O Si O Si Si O O O Si O Si O O O Si O O O O Si O Si O O O O Si O O O O O O Si Si Si Si Si O O O O O Si O O O O O O O O O Si O O O Si Si O O O Si O Si O O Si Si O O Hf Hf O O Hf O Hf O O O O Hf Hf O Hf O Hf O O Hf O O O O O Hf O Hf O O O O Hf O O O O Hf O O Hf O O Hf Hf O O Hf O Hf Hf O Hf O O O Hf O O O Hf O O O O O O Hf Hf O O Ta O O O O Ta O O O O O O O Ta Ta O Ta O Ta O Ta O O O O Ta O", "tags": "0101000011111101111111011001100100101110100001111000001000010100110100101212211221211221122211122111212111112212111122111222121212212212221212221111111111111111111111111111", "positions_angstrom": [[3.743, 9.258, 7.356], [5.77, 3.404, 10.754], [0.996, 9.025, 6.515], [3.726, 1.845, 11.014], [5.669, 6.847, 7.522], [3.729, 0.395, 7.57], [1.188, 6.043, 6.196], [9.689, 3.949, 5.964], [7.792, 6.519, 13.803], [1.356, 8.559, 12.537], [9.838, 1.692, 13.135], [8.684, 1.66, 9.329], [1.011, 7.554, 10.196], [1.806, 4.497, 10.935], [6.398, 7.084, 8.948], [8.128, 10.458, 15.346], [7.957, 3.202, 12.159], [10.206, 2.72, 14.32], [0.473, 4.592, 9.962], [8.161, 8.963, 13.221], [8.34, 5.219, 15.992], [1.72, 3.213, 11.954], [3.985, 4.706, 6.317], [7.3, 0.903, 13.008], [2.85, 2.102, 12.361], [5.349, 4.508, 5.391], [6.988, 3.467, 7.225], [8.86, 1.006, 10.804], [3.805, 9.252, 12.135], [10.188, 5.199, 8.63], [9.614, 4.097, 7.591], [2.145, 0.687, 12.763], [8.946, 6.193, 8.914], [3.477, 3.138, 6.555], [0.636, 7.051, 15.23], [4.702, 2.614, 8.637], [7.32, 3.796, 10.798], [7.579, 7.606, 12.53], [4.336, 3.054, 10.125], [4.295, 1.884, 7.252], [8.5, 1.68, 12.248], [2.595, 9.152, 6.207], [4.532, 5.652, 7.567], [8.241, 4.316, 5.259], [0.747, 9.041, 8.126], [3.213, 4.246, 10.121], [0.939, 7.17, 11.792], [8.12, 7.69, 10.984], [10.086, 6.697, 12.523], [8.18, 1.117, 6.22], [0.695, 7.567, 5.848], [9.844, 1.242, 8.23], [0.072, 10.287, 6.027], [0.232, 5.026, 5.378], [1.84, 10.007, 10.428], [2.716, 5.594, 5.792], [6.854, 4.629, 6.073], [5.634, 1.477, 6.44], [7.288, 1.22, 8.631], [8.359, 3.235, 9.665], [9.772, 1.103, 6.578], [7.354, 10.124, 13.976], [5.046, 8.304, 7.02], [3.22, 8.6, 8.75], [7.316, 5.381, 10.783], [7.689, 6.631, 9.838], [6.85, 6.189, 6.583], [1.712, 8.773, 9.383], [0.929, 5.877, 7.806], [10.278, 2.436, 5.78], [2.277, 9.774, 11.976], [7.044, 1.832, 7.135], [4.55, 10.54, 18.93], [3.04, 3.331, 22.624], [3.304, 3.282, 20.49], [1.791, 6.823, 24.21], [5.894, 5.078, 24.634], [9.373, 8.545, 20.984], [3.16, 10.498, 20.422], [0.644, 5.074, 24.636], [1.792, 3.325, 24.21], [9.355, 10.292, 19.168], [8.289, 3.325, 22.624], [4.346, 1.609, 21.019], [9.281, 6.711, 18.995], [9.703, 8.573, 23.106], [7.041, 3.326, 24.211], [4.089, 5.084, 21.078], [0.289, 1.363, 19.327], [0.647, 8.574, 24.63], [4.454, 8.577, 23.106], [5.568, 10.327, 22.82], [3.692, 0.982, 15.608], [5.329, 8.502, 18.138], [5.915, 4.19, 14.862], [0.646, 1.576, 24.633], [8.288, 6.828, 22.624], [9.504, 1.563, 21.002], [2.372, 4.792, 19.186], [5.785, 1.66, 18.511], [3.087, 5.079, 24.582], [8.012, 6.733, 20.547], [0.317, 6.822, 22.82], [1.866, 1.868, 20.488], [9.618, 1.496, 17.423], [1.221, 7.408, 17.882], [7.928, 10.166, 20.554], [1.179, 6.944, 20.281], [0.319, 3.326, 22.82], [3.038, 10.325, 22.622], [9.973, 3.346, 19.169], [9.704, 5.074, 23.107], [3.736, 8.643, 17.108], [1.374, 9.95, 19.625], [9.754, 5.997, 14.372], [4.384, 6.735, 18.856], [8.338, 1.579, 24.582], [1.79, 10.324, 24.207], [10.536, 8.443, 19.099], [5.974, 7.709, 12.323], [5.669, 5.157, 17.177], [9.704, 1.576, 23.106], [5.896, 1.576, 24.636], [7.04, 6.826, 24.209], [8.25, 3.351, 20.405], [3.088, 8.576, 24.581], [3.131, 6.767, 20.479], [3.088, 1.577, 24.575], [3.89, 8.617, 20.886], [8.335, 5.077, 24.579], [4.454, 5.077, 23.107], [9.643, 5.057, 20.958], [8.339, 8.576, 24.582], [8.288, 10.327, 22.625], [0.311, 5.353, 19.157], [5.567, 3.326, 22.822], [3.038, 6.826, 22.624], [5.896, 8.578, 24.633], [7.109, 5.005, 20.464], [0.315, 10.325, 22.82], [7.048, 1.513, 20.181], [4.456, 1.576, 23.104], [7.042, 10.326, 24.211], [5.567, 6.828, 22.819], [10.45, 4.248, 13.928], [9.015, 3.565, 17.076], [10.508, 4.674, 17.229], [3.083, 8.199, 14.539], [5.821, 9.702, 14.347], [3.849, 2.616, 13.53], [4.704, 8.385, 13.593], [1.012, 2.11, 15.049], [9.5, 8.788, 17.258], [5.91, 1.927, 16.552], [4.511, 3.225, 18.852], [3.577, 3.607, 16.348], [6.94, 10.254, 18.043], [5.205, 6.774, 14.575], [6.513, 5.962, 15.619], [4.764, 2.752, 15.242], [6.878, 8.438, 20.097], [3.907, 5.022, 17.712], [6.488, 7.543, 16.822], [1.973, 0.953, 16.17], [1.354, 9.709, 16.183], [8.611, 10.353, 17.146], [1.797, 1.594, 17.888], [1.937, 5.863, 11.819], [7.589, 3.25, 18.319], [8.958, 2.741, 15.374], [2.106, 7.842, 16.18], [3.02, 6.103, 16.544]]}, "run_times": ["melt and quench of 2 cells with the learned potential PET-MAD, 64 runs (172 atoms): 2,169 to 5,211 s each on 4 vCPUs (AMD EPYC, Intel Xeon).", "r²SCAN relaxation, 128 runs (172 atoms): 123 to 933 s each on 16 vCPUs (AMD EPYC, Intel Xeon).", "HSE06 single point, 4 runs (172 atoms): 501 to 856 s each on 16 vCPUs (AMD EPYC, Intel Xeon)."]}